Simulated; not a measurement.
{"formula": "CHAgO2", "space_group": "Pccn", "property": "orbital make-up of the electronic states", "method": {"name": "r²SCAN+rVV10, with Löwdin's projections of the states", "program": "our DFT code", "known_error": "In our tests on 61 crystals, our DFT code and VASP agreed within 0.05 eV on a centre and 1 point on a share nine times in ten, but another choice of orbitals often changes a share by 10 to 60% of itself, and typically moves a centre by 0.1 eV, or by 0.3 for an early metal's d and 0.7 for a metal's p."}, "notes": ["Our DFT code projects the states on free atoms' orbitals, made orthogonal by Löwdin's method, and our own script averages over energy, so counts and shares are approximate.", "A shell's centre is the mean energy of the middle 80% of its filled states, over all its element's atoms, and its marks are the means around their 10% and 90% points. Its count includes its share of the bonds, so a formally empty shell has one too.", "Energies are from the valence-band top, and states are counted down to −12 eV. A shell may have gaps between its marks, so its centre is a mean and needn't be a level. Weight in a distant band can pull a mark far out, and the centre too.", "The shares of the highest filled and the lowest empty state are means over any states that are degenerate with them. Those within 0.3 eV can differ, since a flatter band nearby can outweigh that state.", "The remaining notes are on the crystal's structure and ground state.", "r²SCAN+rVV10 puts Cu's and Ag's filled d levels too high, so such a compound's gap is typically 0.8 to 1.5 eV too narrow, and can close."], "caution": "Some of these results are doubtful; see the notes after them.", "structure": {"cell": {"a": 6.695, "b": 10.389, "c": 6.544}, "sites": [["Ag", "8e", 0.1069, 0.1143, 0.0424], ["H", "8e", 0.1396, 0.6508, 0.0348], ["C", "8e", 0.098, 0.6185, 0.88], ["O", "8e", 0.0147, 0.1919, 0.7221], ["O", "8e", 0.1665, 0.5126, 0.8213]], "relaxed_in": "r²SCAN+rVV10", "starting_structure": "a calculated one from the Materials Cloud three-dimensional crystals database, as copied in the data set Massive Atomic Diversity"}, "values": {"filled_shells": {"Ag 4d": {"electrons_per_atom": 9.9, "centre_eV": -2.13, "lower_mark_eV": -3.6, "upper_mark_eV": -0.9}, "H 1s": {"electrons_per_atom": 0.8, "centre_eV": -7.12, "lower_mark_eV": -10.7, "upper_mark_eV": -2.1}, "C 2p": {"electrons_per_atom": 2.0, "centre_eV": -7.45, "lower_mark_eV": -10.5, "upper_mark_eV": -5.0}, "O 2p": {"electrons_per_atom": 4.7, "centre_eV": -4.81, "lower_mark_eV": -8.5, "upper_mark_eV": -1.5}}, "shares_within_0.3_eV_of_the_valence_band_top_percent": {"Ag 4d": 55, "O 2p": 40, "H 1s": 2, "C 2p": 1, "the rest": 3}, "shares_within_0.3_eV_of_the_conduction_band_bottom_percent": {"O 2p": 13, "C 2p": 7, "Ag 4d": 5, "H 1s": 2, "the rest": 72}, "shares_of_the_highest_filled_state_percent": {"Ag 4d": 52, "O 2p": 43, "H 1s": 3, "the rest": 2}, "shares_of_the_lowest_empty_state_percent": {"O 2p": 11, "Ag 4d": 6, "C 2p": 6, "H 1s": 3, "the rest": 73}}, "ground_state": {"method": "r²SCAN+rVV10", "program": "our DFT code", "energy_above_hull_meV_per_atom": 232, "magnetic_order": "none"}, "notes_on_the_results": {"notes": ["What a shell has below the lowest energy that is counted, as in the 2s bands of N, O and F, is left out, so its count can be short. That limit may run through a band here, so the marks and centres of H 1s and C 2p may depend on it.", "The rest of the states lies in shells that aren't named, such as most elements' outer s, or in no orbital, as between the atoms. At the conduction-band bottom it is so large that the named shells are a poor description. Most metals' empty p shells aren't projected on, so their neighbours' counts and shares take in part of that weight."]}, "run_times": {"this_property": ["Our DFT code, r²SCAN+rVV10 single point with density of states (40 atoms, 48 k-points, 486-point k-mesh for the density of states): 87 s on 16 vCPUs (Intel Xeon)."]}}